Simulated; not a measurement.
{"formula": "C4H8BNaO4", "space_group": "C2/c", "property": "refractive index and optical absorption", "method": {"name": "r²SCAN+rVV10 by independent particles, moved to HSE06's gap, without excitons, local fields, phonons or spin–orbit coupling", "program": "dft", "known_error": "In our tests on 54 crystals with direct gaps over 1.2 eV, it missed the refractive index measured below the gap by 3% on average, while Abbe numbers were about a quarter too high, and absorption near the edge was often only half the measured."}, "notes": ["Local fields would lower the index and the absorption most for light polarised perpendicular to its chains.", "The onsets share the error of HSE06's gap. In our tests on 19 crystals other than halides to which it gave over 6 eV, HSE06 missed the measured gap, mostly an edge of absorption, by 0.65 eV on average, and was usually too narrow.", "The remaining notes are on the crystal's structure and ground state.", "The gap in r²SCAN+rVV10 is typically 20 to 30% too narrow, by our tests."], "values": {"refractive_index_at_long_wavelengths": 1.53, "electronic_permittivity": 2.33, "refractive_index_at_589_nm": 1.54, "refractive_index_at_589_nm_by_polarisation": {"along b": 1.52, "along c": 1.52, "perpendicular to the bc plane": 1.58}, "birefringence_at_long_wavelengths": 0.063, "birefringence_at_589_nm": 0.065, "abbe_number": 78, "onset_of_direct_absorption_at_1_per_μm_eV": 7.08, "onset_above_band_gap_eV": 0.91, "onset_of_direct_absorption_at_10_per_μm_eV": 8.06, "direct_absorption_at_589_nm_per_μm": 0, "efficiency_of_an_ideal_solar_cell_0.5_μm_thick_by_direct_absorption_percent": 0.0}, "structure": {"cell": {"a": 7.892, "b": 14.244, "c": 5.694, "beta": 104.48}, "sites": [["Na", "4e", 0, 0.0821, 0.25], ["H", "8f", 0.1009, 0.4041, 0.9444], ["H", "8f", 0.1439, 0.3209, 0.4002], ["H", "8f", 0.1512, 0.4722, 0.215], ["H", "8f", 0.1975, 0.2621, 0.1554], ["B", "4e", 0, 0.8806, 0.25], ["C", "8f", 0.1964, 0.4145, 0.1186], ["C", "8f", 0.2254, 0.3247, 0.2712], ["O", "8f", 0.0954, 0.1719, 0.603], ["O", "8f", 0.1366, 0.0633, 0.9192]], "relaxed_in": "r²SCAN+rVV10", "starting_structure": "a measured one from the Crystallography Open Database"}, "ground_state": {"method": "r²SCAN+rVV10", "program": "dft", "energy_above_hull_meV_per_atom": 188, "magnetic_order": "none"}, "notes_on_the_results": {"notes": ["Every transition is moved up by 1.26 eV, which makes the least direct gap 6.17 eV, as in HSE06. That is also its band gap.", "The transition across r²SCAN+rVV10's least direct gap, at Γ, is weak: its Kane energy 2|p|²/m is 0.06 eV, as a mean over polarisations. The first transition at that point whose mean Kane energy is 1 eV or more lies 2.76 eV higher.", "Direct absorption that is under 1 per μm, but can still matter in a thick piece, begins at the least direct gap of 6.17 eV.", "Some polarisation reaches 1 per μm at 6.89 eV, and at 7.29 eV all of them do, a spread of 0.40 eV. The first polarisation lies along b and the last at 29° from c, 90° apart."]}, "run_times": {"this_property": ["HSE06 single point with band energies (36 atoms, 24 k-points, bands at 2 k-points): 20 s on 16 vCPUs (AMD EPYC).", "r²SCAN+rVV10 single point with independent-particle optics, 2 runs (36 atoms, 60 k-points): 16 s (1 k-point for the optics, 56 empty bands) and 3.0 min (81 empty bands) on 16 vCPUs (AMD EPYC).", "Together these used 58 vCPU-minutes."]}}